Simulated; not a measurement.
{"film": "amorphous In–Zn oxide (In:Zn = 2:1)", "defect": "one added H", "series": "Added H atoms in amorphous In–Zn oxide (In:Zn = 2:1), from site to site", "method": "Plane-wave PAW DFT in our DFT code, at the one k-point (¼, ¼, ¼) and at the film's own fixed lattice. r²SCAN found the structures, with the middle of a smooth cutoff at 330 eV in the searches and then at 540 eV. HSE06, DD-PBE0 and HISS are single points at those structures, at 510 eV. DD-PBE0 has 1/ε∞ = 0.246 of exact exchange, by the film's calculated ε∞, and HISS is a double range-separated hybrid. An even number of electrons was relaxed without spin, and then tested for a lower magnetic state in r²SCAN, but in the hybrids only at saddles with a narrow gap. \"HSE06, relaxed\" is no single point, but has each structure converged again in HSE06. At each charge DFT relaxed starting structures about the site, and for a full shell that stayed there a learned potential proposed more. The lowest form at the site was taken, which needn't be the lowest in the cell. Where hops were searched, it then settled, step by step, into any lower minimum that it reaches with its electrons kept, either over less than 0.2 eV or, if that minimum is no hop away, by a way no higher than its lowest hop. Values are for the settled form unless they say otherwise. H was searched throughout one sphere, of radius 3.5 Å about an O, so its forms lie at different places. At +1 it's a hydroxyl. At −1 it was searched as H⁻ on metal, and separately as a hydroxyl beside two electrons that metals trap within 4.2 Å of the H, and a level takes the lower of those in each method unless it says otherwise. That second search mostly began by drawing two metals together as the O between them made way. It had no learned potential, hops or settling, so how fast its form arises is unknown, and charge 0 wasn't started from it. A hop moves an O or H by over 1.5 Å to another site, or changes what an H is bonded to. It keeps any trapped electrons at every minimum and saddle on its way, and in r²SCAN has a barrier back of at least 0.15 eV. Its barrier is r²SCAN's highest saddle over the start, with no zero-point energy or correction for images. Where it has several, those within 0.1 eV of that one were tested too, and some lower ones, as where its prefactor is large. Its rate adds the waiting time over any of them that lengthens the wait by a quarter or more in some method. An untested one may still be the slowest. A rate is along that one way, and counts no time in any minimum but the start. A hop's end may fall further. A single hop may be undone, so these aren't the activation energies of diffusion. Climbing-image nudged elastic bands (NEBs) ran towards the likeliest neighbouring minima. A saddle was sought at each hump, and any that converged was relaxed down both sides, until saddles, or NEBs with no hump, joined the two ends, or a few rounds had run. The lowest hops found are given, with each sort of end in turn. Rates are from harmonic transition-state theory with quantum modes and no thermal expansion, times Skodje and Truhlar's tunnelling factor for a parabolic barrier. A prefactor is one saddle's rate divided by exp(−barrier/kT), so it includes the zero-point energy, which the barrier leaves out. Every method's rate has r²SCAN's prefactor, in which any other mode within 15 cm⁻¹ of zero counts as 15. The modes are the whole cell's, at the lower cutoff. Structures and charges are r²SCAN's. In, Ga and Zn count as bonded to O within 2.65, 2.35 and 2.5 Å, and to H within 2.45, 2.2 and 2.25. A bond to O is broken or made if it passes that by 0.15 Å on both sides. Coordinates are in Å from the O, the vacant site, the H or the middle of two H.", "film's_making": "The film is modelled by 8 cubic, periodic and stoichiometric cells of 168 atoms, with no surface and no hydrogen of their own. A learned potential cooled each from a melt, at 30 K/ps from 1,900 to 700 K, at no pressure. Most compositions were cooled more slowly, but those like this one then tend to crystallise. r²SCAN relaxed the cells to zero pressure, though a cube keeps a shear stress of about 1 GPa, and aged them: it put a vacancy (neutral, and +2) or a proton at each O, or a hydride beside each metal atom, relaxed, undid that and relaxed again, and kept any form that was over 0.04 eV lower with no O–O or metal–metal bond. A wider search can still find lower ones. A sputtered or ALD film isn't made so, and its structure may differ.", "known_errors": "At 34 sites r²SCAN's search was repeated with twice the effort and another seed. Of their 50 lowest barriers, 37 stayed within 0.05 eV. The rest moved by a median of 24%, and three several-fold, mostly as the defect began in another form. At the full cutoff and with opposite finite differences, 12 hops' r²SCAN prefactors moved by 0.08 of a decade (root mean square; 20%), but the harmonic approximation itself wasn't tested. Converged again in cells eight times as large, in r²SCAN at the lower cutoff, 61 barriers moved by 0.10 eV (root mean square; 12% of their mean), and most where the defect rearranges the film widely. Nine more had saddles whose filled level lay over r²SCAN's conduction edge or within 0.3 eV of it, and at least four of those ionised. Even with their electrons kept at the defect, the nine fell by 25% on average (17% in HSE06 at those structures), and two by over 75%. At the same structures, 31 r²SCAN barriers differed in VASP by 0.05 eV (root mean square; 6%). Against the RPA at the same structures, 36 barriers of defects with H were on average 12% lower in r²SCAN, and 7 to 8% in HSE06 and DD-PBE0, while HISS's scattered by 12%. For 24 of bare vacancies, the root mean square difference was 5% in HSE06 and DD-PBE0, 10% in r²SCAN and 14% in HISS. ", "lab_check": "We found no measurement of single hops in a film, or of H⁻'s, so only H⁺'s long-range diffusion was tested. For H⁺ in crystalline In₂O₃, HSE06's diffusivity at 450 °C was 6 times the measured one, within our bar of 30 times, but its activation energy was 44% (0.21 eV) too high, which misses our bar of 25%. In amorphous InGaZnO₄, HSE06's diffusivity (a geometric mean of eight cells) was off from four measured ones by a factor of 12 (from the logarithms' root mean square), within the bar of 30, being about 12 times too low at 100 °C and 19 times too high at 400. Its activation energy was 54% (0.44 eV) over the slope through those four, which misses the bar of 25%, and the other methods' were 46 to 68% over. The search was widened after the first comparison, in which HSE06 had a factor of 14 and 61%. The four are from one study, by way of a later paper's figure, of films rich in H whose ratio we took to be 1:1:1, and don't lie on one line: deuterium's slope up to 200 °C is 0.89 eV, and H's from 300 °C is 1.29. In crystalline ZnO, where we set no bar as measured slopes disagree, HSE06's diffusivity at 300 °C was about 85 times two measured ones, which traps may lower. Models of films' anneals and transistors' drift that were built on like calculations have missed their tests against measurements.", "cell": {"atoms": "In48 Zn24 O96", "side_Å": 12.98, "film's_density_g/cm³": 6.48}, "site": "cell 5, site 150, an O that was chosen at random, apart from its cell's others", "charges": [{"charge": "+1", "start": {"hydrogen_is": "a hydroxyl", "hydrogen": [{"nearest_O_Å": 0.998, "next_O_Å": 1.73, "between_those_O_Å": 2.7, "nearest_O's_metals": "In at 2.09 Å (5 O), In at 2.40 Å (6 O), In at 2.47 Å (6 O)", "Bader_charge_e": 0.61}]}, "search": "29 relaxations at neighbouring places, 70 NEBs and 82 saddles", "hops": [{"hop": "the proton moves to another O", "saddles_on_the_way": 2, "at_the_highest": "a rearrangement on the way", "H_moves_Å": [1.22], "film's_change": {"furthest_move": "In by 1.49 Å", "move_over_0.5_Å": "2 In and 2 O", "bonds_broken": "2 In–O", "bonds_made": "4 In–O"}, "saddle": {"its_unstable_mode_moves_most": "In", "hydrogen": [{"nearest_O_Å": 0.998, "next_O_Å": 1.69, "between_those_O_Å": 2.67, "nearest_O's_metals": "In at 2.08 Å (5 O), In at 2.23 Å (5 O)", "Bader_charge_e": 0.6}], "moving_O's_metals": "Zn at 1.93 Å (4 O), Zn at 1.95 Å (4 O), In at 2.17 Å (6 O)", "atoms_within_3.5_Å_of_the_moving_O_xyz": "O 0.00 0.00 0.00; Zn 0.76 1.78 0.06; Zn 1.25 -1.50 0.13; In -2.07 -0.59 -0.26; In -1.34 0.88 2.19; O -2.39 1.42 0.37; O 0.99 -2.20 -1.71; O -1.56 -2.60 -0.13; O 0.05 2.36 1.91; In 1.41 -0.10 -2.77; O 0.82 -2.48 1.78; Zn -1.85 1.99 -1.71; O -0.39 3.04 -0.99; O 2.89 -0.91 1.13; O -2.41 -0.92 2.15; O -2.63 0.18 -2.16; O 2.63 2.19 0.10", "imaginary_wavenumber_cm⁻¹": 78}, "end": {"hydrogen_is": "a hydroxyl", "hydrogen": [{"nearest_O_Å": 0.99, "next_O_Å": 1.74, "between_those_O_Å": 2.6, "nearest_O's_metals": "In at 2.18 Å (6 O), In at 2.22 Å (6 O), In at 2.31 Å (6 O)", "Bader_charge_e": 0.58}]}, "end_over_the_start_eV": {"r²SCAN": 0.36, "HSE06": 0.39, "DD-PBE0": 0.39, "HISS": 0.34}, "barrier_eV": {"r²SCAN": 0.59, "HSE06": 0.63, "DD-PBE0": 0.63, "HISS": 0.67, "HSE06, relaxed": 0.62}, "barrier's_range_across_methods": {"eV": 0.08, "percent_of_their_mean": 13}, "zero-point_change_eV": -0.02, "other_saddles_that_slow_it": [{"over_r²SCAN's_highest_eV": {"r²SCAN": -0.1, "HSE06": -0.1, "DD-PBE0": -0.1, "HISS": -0.15}, "imaginary_wavenumber_cm⁻¹": 704, "zero-point_change_eV": -0.09, "prefactor_THz": {"100 °C": 20.0, "250 °C": 9.5, "400 °C": 6.3}}], "rates": {"100 °C": {"prefactor_THz": 34.0, "log10_of_the_rate_per_second": {"r²SCAN": 5.5, "HSE06": 5.0, "DD-PBE0": 5.0, "HISS": 4.5, "HSE06, relaxed": 5.1}, "range_in_decades": 1.1, "H's_rate_over_D's": 1.2}, "250 °C": {"prefactor_THz": 34.0, "log10_of_the_rate_per_second": {"r²SCAN": 7.7, "HSE06": 7.3, "DD-PBE0": 7.3, "HISS": 7.0, "HSE06, relaxed": 7.4}, "range_in_decades": 0.7, "H's_rate_over_D's": 1.4}, "400 °C": {"prefactor_THz": 34.0, "log10_of_the_rate_per_second": {"r²SCAN": 8.8, "HSE06": 8.5, "DD-PBE0": 8.5, "HISS": 8.4, "HSE06, relaxed": 8.6}, "range_in_decades": 0.5, "H's_rate_over_D's": 1.5}}, "notes": ["At the end, relaxing in HSE06 led to another structure, with a move of 0.9 Å, so that has no value.", "Its rates, and H's over D's (in r²SCAN), count the other saddle given too, while the barrier and the prefactor beside them are those of r²SCAN's highest alone. A height over it is from single points at both saddles, as the search left them, with spin tested only at a narrow gap. Relaxed HSE06 takes HSE06's."]}, {"hop": "the proton moves to another O", "saddles_on_the_way": 5, "H_moves_Å": [4.81], "film's_change": {"furthest_move": "O by 1.45 Å", "move_over_0.5_Å": "3 O and 2 In", "bonds_broken": "2 In–O and 1 Zn–O", "bonds_made": "4 In–O"}, "saddle": {"its_unstable_mode_moves_most": "H", "hydrogen": [{"nearest_O_Å": 1.204, "next_O_Å": 1.32, "between_those_O_Å": 2.48, "nearest_O's_metals": "Zn at 2.08 Å (4 O), In at 2.10 Å (5 O), In at 2.22 Å (5 O)", "Bader_charge_e": 0.6}], "atoms_within_3.5_Å_of_the_moving_H_xyz": "H 0.00 0.00 0.00; O 0.60 1.02 -0.19; O -0.63 -0.96 0.64; In 0.62 0.98 1.90; O -2.39 0.09 -1.19; In -2.57 0.00 0.93; O 0.20 -1.70 -2.24; O 1.85 -0.75 2.08; In -1.68 -1.92 -1.37; O -1.45 1.31 2.26; In 2.59 0.92 -1.17; Zn 0.23 3.02 -0.64; In 0.31 -2.16 2.26; Zn 1.53 -2.54 -1.18; O 2.98 -1.12 -0.87", "imaginary_wavenumber_cm⁻¹": 1222}, "end": {"hydrogen_is": "a hydroxyl", "hydrogen": [{"nearest_O_Å": 0.99, "next_O_Å": 1.94, "between_those_O_Å": 2.87, "nearest_O's_metals": "Zn at 2.08 Å (4 O), In at 2.17 Å (5 O), In at 2.24 Å (5 O)", "Bader_charge_e": 0.62}]}, "end_over_the_start_eV": {"r²SCAN": 0.09, "HSE06": 0.12, "DD-PBE0": 0.12, "HISS": 0.11, "HSE06, relaxed": 0.12}, "barrier_eV": {"r²SCAN": 0.81, "HSE06": 0.94, "DD-PBE0": 0.94, "HISS": 1.11, "HSE06, relaxed": 0.93}, "barrier's_range_across_methods": {"eV": 0.3, "percent_of_their_mean": 32}, "zero-point_change_eV": -0.16, "other_saddles_that_slow_it": [{"over_r²SCAN's_highest_eV": {"r²SCAN": -0.05, "HSE06": -0.15, "DD-PBE0": -0.16, "HISS": -0.35}, "imaginary_wavenumber_cm⁻¹": 89, "zero-point_change_eV": -0.01, "prefactor_THz": {"100 °C": 13.0, "250 °C": 15.0, "400 °C": 16.0}}, {"over_r²SCAN's_highest_eV": {"r²SCAN": -0.12, "HSE06": -0.23, "DD-PBE0": -0.23, "HISS": -0.43}, "imaginary_wavenumber_cm⁻¹": 137, "zero-point_change_eV": -0.02, "prefactor_THz": {"100 °C": 11.0, "250 °C": 10.0, "400 °C": 9.4}}, {"over_r²SCAN's_highest_eV": {"r²SCAN": -0.14, "HSE06": -0.21, "DD-PBE0": -0.21, "HISS": -0.35}, "imaginary_wavenumber_cm⁻¹": 89, "zero-point_change_eV": -0.02, "prefactor_THz": {"100 °C": 13.0, "250 °C": 13.0, "400 °C": 14.0}}, {"over_r²SCAN's_highest_eV": {"r²SCAN": -0.21, "HSE06": -0.31, "DD-PBE0": -0.31, "HISS": -0.44}, "imaginary_wavenumber_cm⁻¹": 78, "zero-point_change_eV": -0.02, "prefactor_THz": {"100 °C": 34.0, "250 °C": 34.0, "400 °C": 34.0}}], "rates": {"100 °C": {"prefactor_THz": 9800.0, "log10_of_the_rate_per_second": {"r²SCAN": 2.9, "HSE06": 2.3, "DD-PBE0": 2.3, "HISS": 1.0, "HSE06, relaxed": 2.5}, "range_in_decades": 1.8, "H's_rate_over_D's": 1.0}, "250 °C": {"prefactor_THz": 1700.0, "log10_of_the_rate_per_second": {"r²SCAN": 5.7, "HSE06": 5.3, "DD-PBE0": 5.3, "HISS": 4.5, "HSE06, relaxed": 5.4}, "range_in_decades": 1.2, "H's_rate_over_D's": 1.0}, "400 °C": {"prefactor_THz": 800.0, "log10_of_the_rate_per_second": {"r²SCAN": 7.3, "HSE06": 7.0, "DD-PBE0": 7.0, "HISS": 6.5, "HSE06, relaxed": 7.1}, "range_in_decades": 0.8, "H's_rate_over_D's": 1.0}}, "notes": ["Its rates, and H's over D's (in r²SCAN), count the other saddles given too, while the barrier and the prefactor beside them are those of r²SCAN's highest alone. A height over it is from single points at both saddles, as the search left them, with spin tested only at a narrow gap. Relaxed HSE06 takes HSE06's."]}, {"hop": "the proton moves to another O", "saddles_on_the_way": 5, "H_moves_Å": [3.44], "film's_change": {"furthest_move": "In by 1.48 Å", "move_over_0.5_Å": "2 In and 1 O", "bonds_broken": "3 In–O", "bonds_made": "4 In–O"}, "saddle": {"its_unstable_mode_moves_most": "H", "hydrogen": [{"nearest_O_Å": 1.173, "next_O_Å": 1.26, "between_those_O_Å": 2.38, "nearest_O's_metals": "In at 2.08 Å (5 O), In at 2.26 Å (6 O), In at 2.43 Å (6 O)", "Bader_charge_e": 0.59}], "atoms_within_3.5_Å_of_the_moving_H_xyz": "H 0.00 0.00 0.00; O -1.04 0.37 0.40; O 0.86 -0.87 -0.31; In -1.08 -1.88 0.19; In -0.12 0.57 2.25; Zn 1.37 0.29 -1.86; O 1.27 1.93 1.41; In -2.02 0.78 -1.79; O -0.16 1.03 -2.69; Zn 2.10 -1.80 0.96; O -2.06 -1.39 -1.59; O 1.32 -0.91 2.63; O 2.66 1.76 -1.41", "imaginary_wavenumber_cm⁻¹": 834}, "end": {"hydrogen_is": "a hydroxyl", "hydrogen": [{"nearest_O_Å": 0.977, "next_O_Å": 1.97, "between_those_O_Å": 2.93, "nearest_O's_metals": "Zn at 2.10 Å (4 O), Zn at 2.15 Å (4 O), In at 2.29 Å (6 O)", "Bader_charge_e": 0.56}]}, "end_over_the_start_eV": {"r²SCAN": 0.43, "HSE06": 0.42, "DD-PBE0": 0.42, "HISS": 0.36, "HSE06, relaxed": 0.42}, "barrier_eV": {"r²SCAN": 0.83, "HSE06": 0.86, "DD-PBE0": 0.86, "HISS": 0.89, "HSE06, relaxed": 0.86}, "barrier's_range_across_methods": {"eV": 0.06, "percent_of_their_mean": 7}, "zero-point_change_eV": -0.11, "other_saddles_that_slow_it": [{"over_r²SCAN's_highest_eV": {"r²SCAN": -0.07, "HSE06": -0.07, "DD-PBE0": -0.07, "HISS": -0.13}, "imaginary_wavenumber_cm⁻¹": 89, "zero-point_change_eV": -0.01, "prefactor_THz": {"100 °C": 13.0, "250 °C": 15.0, "400 °C": 16.0}}, {"over_r²SCAN's_highest_eV": {"r²SCAN": -0.14, "HSE06": -0.14, "DD-PBE0": -0.15, "HISS": -0.21}, "imaginary_wavenumber_cm⁻¹": 137, "zero-point_change_eV": -0.02, "prefactor_THz": {"100 °C": 11.0, "250 °C": 10.0, "400 °C": 9.4}}, {"over_r²SCAN's_highest_eV": {"r²SCAN": -0.16, "HSE06": -0.12, "DD-PBE0": -0.13, "HISS": -0.13}, "imaginary_wavenumber_cm⁻¹": 89, "zero-point_change_eV": -0.02, "prefactor_THz": {"100 °C": 13.0, "250 °C": 13.0, "400 °C": 14.0}}], "rates": {"100 °C": {"prefactor_THz": 310.0, "log10_of_the_rate_per_second": {"r²SCAN": 2.7, "HSE06": 2.3, "DD-PBE0": 2.3, "HISS": 2.2, "HSE06, relaxed": 2.3}, "range_in_decades": 0.5, "H's_rate_over_D's": 1.7}, "250 °C": {"prefactor_THz": 110.0, "log10_of_the_rate_per_second": {"r²SCAN": 5.6, "HSE06": 5.2, "DD-PBE0": 5.2, "HISS": 5.2, "HSE06, relaxed": 5.2}, "range_in_decades": 0.4, "H's_rate_over_D's": 1.5}, "400 °C": {"prefactor_THz": 65.0, "log10_of_the_rate_per_second": {"r²SCAN": 7.1, "HSE06": 6.9, "DD-PBE0": 6.9, "HISS": 6.8, "HSE06, relaxed": 6.9}, "range_in_decades": 0.3, "H's_rate_over_D's": 1.4}}, "notes": ["Its rates, and H's over D's (in r²SCAN), count the other saddles given too, while the barrier and the prefactor beside them are those of r²SCAN's highest alone. A height over it is from single points at both saddles, as the search left them, with spin tested only at a narrow gap. Relaxed HSE06 takes HSE06's."]}], "notes": ["The search ended while the defect was still finding lower forms, so few of this one's hops were tried."]}, {"charge": "−1", "start": {"hydrogen_is": "H on metal", "hydrogen": [{"nearest_O_Å": 2.589, "its_metals": "In at 1.87 Å (5 O), In at 1.92 Å (4 O)", "Bader_charge_e": -0.45}]}, "search": "22 relaxations at neighbouring places, 13 NEBs and 23 saddles", "ionising": "It can give electrons to the conduction band, as it becomes a hydroxyl. In r²SCAN the lowest such way found has its top 0.72 eV over the start. That is only an upper bound, and has no rate, since the band lies well over its true edge at this k-point. That way is lower than any hop that was found at this charge, so in r²SCAN it would probably ionise first.", "hops": [{"hop": "from H on metal to a hydroxyl", "saddles_on_the_way": 1, "H_moves_Å": [1.84], "film's_change": {"furthest_move": "O by 0.67 Å", "move_over_0.5_Å": "1 O", "bonds_broken": "1 In–O"}, "saddle": {"its_unstable_mode_moves_most": "H", "hydrogen": [{"nearest_O_Å": 1.457, "its_metals": "In at 1.92 Å (5 O), In at 2.16 Å (5 O)", "Bader_charge_e": -0.1}], "atoms_within_3.5_Å_of_the_moving_H_xyz": "H 0.00 0.00 0.00; O 0.31 1.34 -0.49; In 1.59 0.14 1.07; In 0.47 -2.04 -0.52; O -2.21 0.36 -1.06; In -2.44 -0.28 1.11; O 2.36 -1.01 -0.86; In -0.50 0.59 -2.64; O -0.51 -1.58 -2.33; In -1.54 2.51 -0.42; O 0.59 1.22 2.66; O -2.04 -2.29 0.12; O -1.46 -1.06 2.72; O -2.28 1.82 1.53; Zn -2.57 -1.56 -1.66; O 3.00 1.61 0.67", "imaginary_wavenumber_cm⁻¹": 1400}, "end": {"hydrogen_is": "a hydroxyl", "hydrogen": [{"nearest_O_Å": 0.974, "next_O_Å": 2.37, "between_those_O_Å": 2.72, "nearest_O's_metals": "In at 2.23 Å (6 O), In at 2.33 Å (5 O), In at 2.34 Å (6 O)", "Bader_charge_e": 0.49}], "trapped_electrons": {"of_the_highest_filled_level": "In with 3 O has 17% (and gains 0.65 e), In with 4 O has 10% (and gains 0.39 e)", "closest_of_those_metals": "In–In at 2.79 Å, against 3.09 in the perfect film"}}, "end_over_the_start_eV": {"r²SCAN": 0.17, "HSE06": 0.06, "DD-PBE0": 0.07, "HISS": 0.18}, "barrier_eV": {"r²SCAN": 1.16, "HSE06": 1.22, "DD-PBE0": 1.24, "HISS": 1.48}, "barrier's_range_across_methods": {"eV": 0.32, "percent_of_their_mean": 25}, "zero-point_change_eV": -0.09, "rates": {"100 °C": {"prefactor_THz": 1300.0, "log10_of_the_rate_per_second": {"HSE06": -1.4, "DD-PBE0": -1.6, "HISS": -4.9}, "range_in_decades": 3.5, "H's_rate_over_D's": 5.5}, "250 °C": {"prefactor_THz": 300.0, "log10_of_the_rate_per_second": {"HSE06": 2.7, "DD-PBE0": 2.6, "HISS": 0.2}, "range_in_decades": 2.5, "H's_rate_over_D's": 2.4}, "400 °C": {"prefactor_THz": 190.0, "log10_of_the_rate_per_second": {"HSE06": 5.1, "DD-PBE0": 5.0, "HISS": 3.2}, "range_in_decades": 1.9, "H's_rate_over_D's": 1.9}}, "notes": ["At the saddle, in r²SCAN, the highest filled level lies over the conduction edge or within 0.3 eV of it, so in a larger cell the band may take its electrons.", "At the end, in r²SCAN, the highest filled level lies over the conduction edge or within 0.3 eV of it, so in a larger cell the band may take its electrons.", "At the end, relaxing in HSE06 led to another structure, with a move of 0.9 Å, so that has no value."]}, {"hop": "from H on metal to a hydroxyl", "saddles_on_the_way": 1, "H_moves_Å": [2.12], "film's_change": {"furthest_move": "O by 1.02 Å", "move_over_0.5_Å": "2 O and 1 In", "bonds_broken": "1 In–O and 1 Zn–O", "bonds_made": "1 Zn–O"}, "saddle": {"its_unstable_mode_moves_most": "H", "hydrogen": [{"nearest_O_Å": 1.474, "its_metals": "In at 1.88 Å (4 O), In at 2.39 Å (5 O)", "Bader_charge_e": -0.05}], "atoms_within_3.5_Å_of_the_moving_H_xyz": "H 0.00 0.00 0.00; O -1.35 -0.58 -0.04; In 1.58 -0.53 -0.88; In -1.67 1.43 0.96; Zn -1.67 0.11 -1.92; In -0.64 -1.56 1.91; O 0.38 0.01 -2.60; O 1.80 -1.69 0.96; O -0.66 0.58 2.52; O -1.32 2.00 -1.26; In 2.31 1.83 0.66; Zn -1.86 -2.57 -0.70; O -0.60 -3.25 0.62; O 1.25 3.03 -0.74", "imaginary_wavenumber_cm⁻¹": 1268}, "end": {"hydrogen_is": "a hydroxyl", "hydrogen": [{"nearest_O_Å": 0.971, "next_O_Å": 2.24, "between_those_O_Å": 2.94, "nearest_O's_metals": "Zn at 2.08 Å (5 O), Zn at 2.13 Å (4 O), In at 2.43 Å (6 O), In at 2.44 Å (5 O)", "Bader_charge_e": 0.53}], "trapped_electrons": {"of_the_highest_filled_level": "In with 4 O has 16% (and gains 0.50 e), In with 4 O has 13% (and gains 0.51 e)", "closest_of_those_metals": "In–In at 2.75 Å, against 3.09 in the perfect film"}}, "end_over_the_start_eV": {"r²SCAN": 0.18, "HSE06": 0.11, "DD-PBE0": 0.12, "HISS": 0.28}, "barrier_eV": {"r²SCAN": 1.38, "HSE06": 1.43, "DD-PBE0": 1.44, "HISS": 1.66}, "barrier's_range_across_methods": {"eV": 0.28, "percent_of_their_mean": 19}, "zero-point_change_eV": -0.08, "rates": {"100 °C": {"prefactor_THz": 3400.0, "log10_of_the_rate_per_second": {"HSE06": -3.7, "DD-PBE0": -4.0, "HISS": -6.9}, "range_in_decades": 3.2, "H's_rate_over_D's": 4.0}, "250 °C": {"prefactor_THz": 1200.0, "log10_of_the_rate_per_second": {"HSE06": 1.3, "DD-PBE0": 1.2, "HISS": -0.9}, "range_in_decades": 2.3, "H's_rate_over_D's": 2.2}, "400 °C": {"prefactor_THz": 790.0, "log10_of_the_rate_per_second": {"HSE06": 4.2, "DD-PBE0": 4.1, "HISS": 2.5}, "range_in_decades": 1.8, "H's_rate_over_D's": 1.8}}, "notes": ["At the saddle, in r²SCAN, the highest filled level lies over the conduction edge or within 0.3 eV of it, so in a larger cell the band may take its electrons.", "At the saddle, relaxing in HSE06 led to another structure, with a move of 0.8 Å, so that has no value.", "At the end, in r²SCAN, the highest filled level lies over the conduction edge or within 0.3 eV of it, so in a larger cell the band may take its electrons."]}], "notes": ["At the start, relaxing in HSE06 led to another structure, with a move of 0.8 Å, so that has no value."]}], "note_on_the_runs": "A run of rough relaxations has up to four, with the time of all and the steps of the longest.", "run_times": ["rough r²SCAN relaxations of a search, in our DFT code, 3 runs (169 atoms): 266 to 387 s each on 4 vCPUs (AMD EPYC).", "rough r²SCAN relaxations of a search, in our DFT code, 12 runs (169 atoms): 69 to 359 s each on 8 vCPUs (AMD EPYC).", "rough r²SCAN bands, with their saddles and descents, in our DFT code, 83 runs (169 atoms): 77 to 2,476 s each on 8 vCPUs (AMD EPYC, Intel Xeon).", "r²SCAN saddle search and single point, in our DFT code, 6 runs (169 atoms): 226 to 310 s each on 8 vCPUs (AMD EPYC, Intel Xeon).", "single points in HSE06, DD-PBE0, HISS, with the search for lower states, in our DFT code, 5 runs (169 atoms): 43 to 110 s each on one H100.", "HSE06 saddle search and single point, in our DFT code, 3 runs (169 atoms): 34 to 46 s each on one H100.", "r²SCAN relaxation and single point, in our DFT code, 5 runs (169 atoms): 165 to 369 s each on 8 vCPUs (AMD EPYC).", "single points in HSE06, DD-PBE0, HISS, with the search for lower states, in our DFT code, 5 runs (169 atoms): 37 to 139 s each on one H200.", "HSE06 relaxation and single point, in our DFT code, 3 runs (169 atoms): 25 to 27 s each on one H100.", "the whole cell's rough r²SCAN force constants, by finite differences, in our DFT code, 8 runs (169 atoms): 190 to 226 s each on one H100.", "HSE06 saddle search and single point, in our DFT code, 2 runs (169 atoms): 31 s each on one H200.", "HSE06 relaxation and single point, in our DFT code, 2 runs (169 atoms): 20 to 22 s each on one H200.", "the whole cell's rough r²SCAN force constants, by finite differences, in our DFT code, 3 runs (169 atoms): 174 to 188 s each on one H200.", "single points in r²SCAN, HSE06, DD-PBE0, HISS, with the search for lower states, in our DFT code, 7 runs (169 atoms): 43 to 75 s each on one H100."]}